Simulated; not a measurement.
{"formula": "Sc6Ni2As", "space_group": "Immm", "property": "magnetic ground state among collinear orders", "method": {"name": "r²SCAN", "program": "dft", "known_error": "On metals of V to Ni other than oxides and halides in our tests, it told rightly whether a magnet has a net moment or is an antiferromagnet in 82 of 96, made strong magnets' net moments 14% too large on average, and gave moments to 13 of 22 that have no magnetic order. Its competing phases and elements may have used any of our builds. Put on one zero, their energies agreed within 0.13 meV per atom in nine of ten, but about one magnetic run in fifty ended in another state."}, "notes": ["The moments are spins alone, and a site's is that within a sphere whose radius is about 0.4 of its atom's shortest bond.", "A label such as Sc3 counts that element's sites, in the structure's order.", "The polarisation is averaged over about 0.1 eV."], "caution": "Some of these results are doubtful; see the notes after them.", "structure": {"cell": {"a": 8.582, "b": 8.842, "c": 9.305}, "sites": [["Sc", "8l", 0, 0.2986, 0.2258], ["Sc", "8m", 0.1968, 0, 0.1713], ["Sc", "8n", 0.2931, 0.3196, 0], ["Ni", "4g", 0, 0.1478, 0], ["Ni", "4i", 0, 0, 0.3684], ["As", "2b", 0, 0.5, 0.5], ["As", "2d", 0.5, 0, 0.5]], "relaxed_in": "r²SCAN", "starting_structure": "a calculated one from the Alexandria database"}, "values": {"magnetic_order": "ferromagnetic", "kind_of_order_is_decided_in_this_method": false, "net_moment_μB_per_formula_unit": 0.41, "magnetisation_T": 0.027, "site_moments_μB": {"Sc3": 0.05, "Ni1": 0.1}, "spin_polarisation_at_fermi_level_percent": 10, "list_of_orders": [{"order": "parallel spins", "energy_meV_per_magnetic_atom": 0}, {"order": "no moments", "energy_meV_per_magnetic_atom": 1.2}]}, "ground_state": {"method": "r²SCAN", "program": "dft", "energy_above_hull_meV_per_atom": 87}, "notes_on_the_results": {"notes": ["By their coarse meshes of k-points, the list's energies can be several meV off.", "The magnetic order is undecided, since the lowest states are too close to rank with confidence. One of them has no moments, and the values are for another. DFT often gives a metal weak moments that the real one lacks, so this one's may not be real.", "This is the lowest state found from seven collinear starts. The list's distances and energies, per magnetic atom, are from rougher runs with fewer k-points, on the structure relaxed from parallel spins. With the two compared states relaxed and with the full k-points, the best other state lies 0.4 meV per magnetic atom higher. The atoms that count as magnetic here are 1/3 of the Sc and half of the Ni."]}}